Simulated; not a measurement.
{"formula": "MgS", "space_group": "F-43m", "property": "the gap in a hybrid made for molecules, with unscreened exchange at long range", "method": {"name": "a long-range corrected hybrid, starting from the crystal as relaxed in r²SCAN", "program": "dft", "settings": {"hybrid": "LC-wPBE"}, "run_in": "LC-ωPBE", "as_run": ["The DFT code calculated the crystal as relaxed in r²SCAN, with no atom moved, in LC-ωPBE, which has no exact exchange at short range and 100% at long range, on PBE."], "in_general": "CAM-B3LYP (Yanai et al., 2004) and LC-ωPBE (Vydrov and Scuseria, 2006) lack a crystal's screening. Spin–orbit coupling and zero-point motion are left out. Allowing for those, in our tests CAM-B3LYP's gaps were 1 to 3 eV too wide in semiconductors and main-group oxides, and LC-ωPBE's 4 to 5, reaching 5 and 7 with partly filled d shells. CAM-B3LYP was within about 1 eV in alkali halides and alkaline-earth fluorides. The DFT code gives the levels and the moments. Our own scripts find the band edges, taking levels between the k-mesh's points from a like hybrid of shorter range."}, "notes": ["The DFT code calculated the crystal as relaxed in r²SCAN, with no atom moved, in LC-ωPBE, which has no exact exchange at short range and 100% at long range, on PBE."], "structure": {"cell": {"a": 5.663}, "sites": [["Mg", "4a", 0, 0, 0], ["S", "4c", 0.25, 0.25, 0.25]], "relaxed_in": "r²SCAN", "starting_structure": "a calculated one from the Open Quantum Materials Database"}, "values": {"band_gap_by_LC-ωPBE_in_eV": 9.53}, "notes_on_the_results": {"notes": ["Band gap (LC-ωPBE): 9.53 eV, direct, at Γ. r²SCAN's own gap is 4.14 eV, and direct."]}, "run_times": {"this_calculation": ["LC-ωPBE single point (2 atoms, 5×5×5 k-mesh): 2 s on 16 vCPUs (AMD EPYC).", "The DFT code, double-range-separated hybrid single point with band energies (2 atoms, 5×5×5 k-mesh, bands at 3 k-points): 3 s on 16 vCPUs (Intel Xeon).", "Together these used 80 vCPU-seconds."]}}